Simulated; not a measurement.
{"formula": "BaTiO3", "space_group": "P6_3/mmc", "property": "point defect", "of": {"defect": "Gd on Ba's site", "site": ["Ba", "4f", "1/3", "2/3", 0.097]}, "method": {"name": "r²SCAN supercell at one k-point, searched from several starting structures in PBEsol, relaxed in VASP, given its energies by single points in our DFT code, corrected for its size, and set against HSE06's band edges, with the 4f electrons of Gd held in the core, as many as Gd³⁺ has, but only in VASP", "program": "VASP 6.6.1 for the supercells' structures, with our DFT code for their energies, our DFT code for the band edges and the permittivity, and pydefect 0.10.1 for the correction", "known_error": "This sort of defect wasn't checked systematically, but donors' levels deeper than 0.1 eV were 0.4 eV from measured ones on average, and anion vacancies' 0.6 eV; any level at which the 4f shell of Gd gains or loses an electron is missing, and so is any charge that needs one; formation energies were 0.5 eV off for Schottky and Frenkel pairs, nearly all in halides, and a like calculation of neutral oxygen vacancies was 0.8 eV off. All those tests but the oxygen vacancies' had VASP's energies for the supercells, and not our DFT code's. The cells weren't relaxed again in our DFT code, which would usually change the energies only slightly."}, "notes": ["Only the nearest neighbours are listed, so longer bonds may be left out. In such a compound of Ti, HSE06's gap may be too wide as well as too narrow, and the levels' depths err with it. The edges' error also passes into the formation energies of charged states, and of those with a shallow or localised carrier.", "The remaining notes are on the crystal's structure and ground state.", "The crystal lies 8 meV per atom above another structure of this formula, a measured one (COD 9016624) in space group R3m.", "A real form can lie above another if it is made at high pressure or temperature. DFT can also misrank two forms, as r²SCAN puts rutile above anatase, and hcp Co above bcc.", "The gap in r²SCAN is typically 20 to 30% too narrow, by our tests."], "caution": "Some of these results are doubtful; see the notes after them.", "structure": {"cell": {"a": 5.727, "c": 13.954}, "sites": [["Ba", "2b", 0, 0, 0.25], ["Ba", "4f", "1/3", "2/3", 0.097], ["Ti", "2a", 0, 0, 0], ["Ti", "4f", "1/3", "2/3", 0.6537], ["O", "6h", 0.5179, 0.0358, 0.25], ["O", "12k", 0.1652, 0.3304, 0.5806]], "relaxed_in": "r²SCAN", "starting_structure": "a measured one from the Crystallography Open Database"}, "values": {"host_band_gap_eV": 3.32, "stable_charges": [1, 0], "further_charges_may_be_stable": true, "transition_levels": [{"charges": "+1/0", "above_valence_band_eV": null, "below_conduction_band_eV": null}], "formation_energy_with_fermi_level_at_valence_band_top_eV": {"+1": -2.85, "0": null}, "formation_energy_with_fermi_level_in_mid_gap_eV": -1.19, "growth_for_these_energies": {"favours_the_defect": "most", "chemical_potentials_from_elements_at_0_K_eV": {"Gd": -1.7, "Ba": -1.25}, "in_equilibrium_with": ["solid GdTiO₃ from the Materials Project"]}}, "ground_state": {"method": "r²SCAN", "program": "our DFT code", "energy_above_hull_meV_per_atom": 8, "magnetic_order": "none"}, "notes_on_the_results": {"notes": ["The perfect crystal gains by a distortion that a defect or a carrier set off in another calculation, so it is probably unstable at 0 K, and these numbers are for the undistorted form.", "Charges from +1 to −1 were calculated, in a supercell of 90 atoms whose images lie 9.9 Å apart. There, at one mean-value k-point, away from Γ, VASP relaxed eleven defect structures with PBEsol, and then, with r²SCAN, the best at each charge that the defect held. A relaxation stops, often at its first step in the second functional, once it is predicted to gain under 4 meV more in the first or 8 meV in the second, and that gain is counted. One that runs out of steps may have up to 50 meV left. The size correction (after Kumagai and Oba) uses a static permittivity taken as 121 to over 200 by axis. In our DFT code's perturbation theory with r²SCAN a polar vibration is imaginary, at 123i cm⁻¹, so the crystal has no static permittivity of its own, and that vibration is taken as real and very soft. Of two sites it is on the one that is lowest at a charge of +1, by 0.05 eV in PBEsol. Its other charges were started only there, and on another site its levels may differ.", "Aligned by the mean electrostatic potential, HSE06's valence-band top lies 0.72 eV below r²SCAN's, and its conduction-band bottom 0.40 eV above r²SCAN's, whose gap is 2.19 eV with the supercell's settings. Unless it is said below, a deep level stays put while those edges move, so its depth changes by that edge's shift.", "The formation energies and levels are from single points in our DFT code with r²SCAN, at the same k-point, on the structures that VASP relaxed: the perfect cell's and the defect's at charges of +1 and 0. The elements' energies are our DFT code's too, as the chemical potentials are. The structures, the spins, the orbitals that decide which states count and the band masses are VASP's. So are r²SCAN's own gap and band edges above. In our DFT code, Gd's seven 4f electrons are in the valence, with their spins parallel to any others.", "The level (+1/0) isn't settled: at a charge of 0, not every starting structure settled in the search for a distortion that traps its electron. It isn't known whether the defect can turn negative.", "At a charge of +1, it has 9 O at 2.23 to 2.98 Å and 3 Ti at 3.26 to 3.34 Å, where Ba had 12 O at 2.81 to 2.99 Å and 3 Ti at 3.40 Å (of which 3 O are now 3.43 to 3.50 Å away), and lies 0.5 Å off the site.", "In VASP the 4f electrons of Gd are held in the core, so any band edge, level or trapping that they would bring is left out. At a charge of −1 the extra electrons spread widely from each of the search's usual starting structures that settled in PBEsol, whose conduction band lies too low. So four distorted starting structures were relaxed again at a k-point where that band lies 0.19 eV higher. None gave a settled structure with those electrons localised in the gap. A DX centre isn't ruled out.", "These further numbers aren't settled. By r²SCAN's own states, at +1 and 0, (+1/0) lies 0.22 eV inside the conduction band. A carrier in a wide orbital is counted from its band edge there, and moves with it from r²SCAN to HSE06. The energy of so spread an electron depends on the cell. At its one k-point, the perfect crystal's lowest empty level lies 0.21 eV above the conduction-band bottom. At a charge of 0 the search for a trapped electron found one that is bound by 0.07 eV, but without the electron that structure relaxes in PBEsol to 0.13 eV below the counted one at +1. The distortion that traps the electron costs 0.32 eV, so that its light would peak at 2.93 eV.", "These numbers aren't settled, and are only for information. With the Fermi level at the valence-band top, the formation energy came out at 0.47 eV or less at a charge of 0. A bound isn't a run's energy, but that of the next charge with a weakly bound carrier added.", "O₂ is taken as no richer than at 1000 K and 1 bar, and all else is at 0 K. With the Fermi level less than 2.85 eV above the valence-band top its energy is below zero, so it would form until it had pushed the Fermi level back."]}, "run_times": {"this_property": ["Our DFT code, r²SCAN single point (30 atoms, 32 k-points): 21 s on 4 vCPUs (Intel Xeon Platinum 8488C).", "Our DFT code, HSE06 single point (30 atoms, 32 k-points): 66 s on 16 vCPUs (AMD EPYC).", "Our DFT code, r²SCAN single point with band energies (30 atoms, 75 k-points, bands at 4 k-points): 23 s on 4 vCPUs (Intel Xeon 6975P-C).", "Our DFT code, r²SCAN DFPT Γ-point phonons, permittivity and Born charges with their ground state (30 atoms, 50 k-points, further k-points of its own for the field's response): 1.8 min on 16 vCPUs (AMD EPYC).", "pydefect, finite-size charge corrections, 16 runs: 2 to 5 s each on 4 vCPUs, summing to 42 s.", "Our DFT code, r²SCAN single point, 3 runs (90 atoms, 1 k-point): from 34 s to 87 s (spin-polarised, charged cell) on 4 vCPUs (Intel Xeon), summing to 3.3 min.", "Its runs, timed or not, include those on the perfect crystal, and any on an element, but not those behind its hull of competing phases."]}}